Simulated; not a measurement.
{"series": "Quadrupole couplings: oxygen vacancies in amorphous InGaZnO₄ of low density (5.24 g/cm³)", "what_changes": "the site", "about": "These values are gathered from the members' own records, and the series may have further members that aren't given here. A pair of members is compared in the methods that have both. The methods disagree on it if two put it in opposite orders, each by more than any stated margin, and it's otherwise too close to tell if one is within that margin. Signs are counted likewise. A percentage is null where the mean size is within the margin. Agreement between methods doesn't show that they're right.", "quantities": [{"quantity": "the size of ⁷¹Ga's C_Q at a metal with a share of the trapped electrons at charge 0, in MHz", "methods_and_checks": ["Plane-wave PAW DFT in VASP 6.6.1, with the potentials In_d, Ga_d_GW, Zn, O and H, at 450 eV, in a periodic amorphous cell of about 72 metal atoms, made self-consistent at the one k-point (¼, ¼, ¼). Each run begins with a rough one in PBEsol, which in a charged cell gives a BRMIX warning, as it starts from neutral atoms. Every run is a single point at a structure that r²SCAN relaxed in our DFT code, in a cell that a learned potential had quenched. A defect's structure is a minimum from a search about one site. It needn't be the lowest there, nor its charge the stable one. The cell has one defect for about 100 O, and a uniform background cancels any charge. Its O are matched to the perfect film's by the least movement, which also names any vacant site, and a distance from the defect is from the nearest of that site and its H. r²SCAN and LAK are meta-GGAs, and HSE06 is a screened hybrid. A quadrupole coupling, as NMR sees it, is C_Q = eQV_zz/h, where V_zz is the largest principal value in size of the electric field gradient at the nucleus, with the atoms at rest and no spin. η is that tensor's asymmetry, from 0 to 1, and near 1 the sign of C_Q means little. Q is 2.85783 for ²H, −25.58 for ¹⁷O, 772 for ¹¹⁵In, 107 for ⁷¹Ga and 122 for ⁶⁷Zn, in mb (Pyykkö, Mol. Phys. 116, 1328, 2018), the last good to 8%. The cores are frozen, so their polarisation is left out. The atoms described are any H, any hydroxyl's O, the nearest metal to any H on metal and, where electrons are trapped, the nearby metal or pair of metals whose spheres gain most s electrons in r²SCAN. Beside an H, those must also match the metals that hold the electrons in our DFT code. If that leaves no O or no metal, the most changed one is added, which is that within 4 Å whose 1s level the defect moves most, up or down. In, Ga and Zn count as bonded to O within 2.65, 2.35 and 2.5 Å, and to H within 2.45, 2.2 and 2.25, and H to O within 1.3. Against PySCF's r²SCAN with all electrons in 11 small molecules, the gradients at In, Ga and Zn were on average 10 to 12% too small with the usual potentials, and 2 to 4% with semicore ones, which free the next s and p shells. With either they were about 4% too small at O, and 3% too large at H. In four cells of amorphous InGaZnO₄, semicore potentials raised In's by 10%, Ga's by 9% and Zn's by 4%. No value here is corrected for that. In five defects' cells with the usual potentials, a cutoff of 600 eV or four k-points moved an element's in r²SCAN by under 1% on average. No larger cell was tried, and no second code has repeated a film. Against seven measured couplings of Zn, Ga and O in crystalline oxides and hydroxides, r²SCAN's median miss was 20%, which misses our bar of 15%, LAK's 20% and HSE06's 18%. r²SCAN's were 20 to 26% too small at three Ga, 43% at the one Zn, and up to 17% too large at three O. With semicore potentials, which we tried afterwards, its median miss was 18%. We found none at In or H, or in a film."], "members": [{"member": "cell 1, site 110, Ga 29 (3 O)", "r²SCAN": 20.0, "LAK": 21.1, "HSE06": 21.5}, {"member": "cell 1, site 125, Ga 44 (3 O)", "r²SCAN": 29.5, "LAK": 30.4, "HSE06": 30.7}, {"r²SCAN": 9.9, "LAK": 9.8, "HSE06": 9.9}, {"member": "cell 1, site 167, Ga 38 (3 O)", "r²SCAN": 13.3, "HSE06": 14.3}, {"member": "cell 2, site 101, Ga 32 (3 O)", "r²SCAN": 16.9, "LAK": 18.2, "HSE06": 17.8}, {"member": "cell 2, site 98, Ga 44 (3 O)", "r²SCAN": 26.5, "LAK": 27.7, "HSE06": 27.5}, {"member": "cell 3, site 140, Ga 34 (3 O)", "r²SCAN": 33.3, "LAK": 34.2, "HSE06": 35.2}, {"member": "cell 3, site 156, Ga 31 (3 O)", "r²SCAN": 30.8, "LAK": 31.7, "HSE06": 32.4}, {"r²SCAN": 24.9, "LAK": 25.7, "HSE06": 26.2}, {"member": "cell 4, site 93, Ga 26 (3 O)", "r²SCAN": 9.5, "LAK": 10.0, "HSE06": 10.0}, {"member": "cell 4, site 93, Ga 38 (3 O)", "r²SCAN": 11.9, "LAK": 12.9, "HSE06": 12.8}, {"r²SCAN": 18.0, "LAK": 18.5, "HSE06": 18.5}, {"r²SCAN": 10.3, "LAK": 11.3, "HSE06": 11.0}, {"member": "cell 5, site 151, Ga 42 (3 O)", "note": "Its form leaves a lasting rearrangement of the film.", "r²SCAN": 36.5, "LAK": 37.8, "HSE06": 37.9}, {"member": "cell 5, site 92, Ga 34 (3 O)", "r²SCAN": 24.0, "LAK": 24.8, "HSE06": 24.9}, {"member": "cell 5, site 98, Ga 32 (3 O)", "note": "Its form relaxes to another structure in HSE06."}, {"r²SCAN": 23.9, "LAK": 24.9, "HSE06": 25.5}, {"member": "cell 7, site 102, Ga 29 (3 O)", "r²SCAN": 20.6, "LAK": 21.6, "HSE06": 21.9}, {"member": "cell 7, site 142, Ga 37 (3 O)", "r²SCAN": 15.6, "LAK": 15.9, "HSE06": 16.3}, {"member": "cell 7, site 142, Ga 41 (3 O)", "HSE06": 21.6}, {"member": "cell 7, site 77, Ga 36 (3 O)", "r²SCAN": 17.0, "LAK": 17.5, "HSE06": 17.9}, {"member": "cell 8, site 141, Ga 33 (3 O)", "r²SCAN": 17.8, "LAK": 19.2, "HSE06": 18.9}, {"member": "cell 8, site 141, Ga 46 (3 O)", "LAK": 21.6, "HSE06": 21.6}, {"member": "cell 8, site 75, Ga 25 (3 O)", "r²SCAN": 26.6, "LAK": 27.5, "HSE06": 27.9}, {"member": "cell 8, site 75, Ga 28 (3 O)", "r²SCAN": 14.1, "LAK": 15.1, "HSE06": 15.1}, {"member": "cell 8, site 78, Ga 43 (3 O)", "note": "Its form leaves a lasting rearrangement of the film."}]}, {"quantity": "the size of ¹⁷O's C_Q at the most changed O within 4 Å at charge 0, in MHz", "methods_and_checks": ["Plane-wave PAW DFT in VASP 6.6.1, with the potentials In_d, Ga_d_GW, Zn, O and H, at 450 eV, in a periodic amorphous cell of about 72 metal atoms, made self-consistent at the one k-point (¼, ¼, ¼). Each run begins with a rough one in PBEsol, which in a charged cell gives a BRMIX warning, as it starts from neutral atoms. Every run is a single point at a structure that r²SCAN relaxed in our DFT code, in a cell that a learned potential had quenched. A defect's structure is a minimum from a search about one site. It needn't be the lowest there, nor its charge the stable one. The cell has one defect for about 100 O, and a uniform background cancels any charge. Its O are matched to the perfect film's by the least movement, which also names any vacant site, and a distance from the defect is from the nearest of that site and its H. r²SCAN and LAK are meta-GGAs, and HSE06 is a screened hybrid. A quadrupole coupling, as NMR sees it, is C_Q = eQV_zz/h, where V_zz is the largest principal value in size of the electric field gradient at the nucleus, with the atoms at rest and no spin. η is that tensor's asymmetry, from 0 to 1, and near 1 the sign of C_Q means little. Q is 2.85783 for ²H, −25.58 for ¹⁷O, 772 for ¹¹⁵In, 107 for ⁷¹Ga and 122 for ⁶⁷Zn, in mb (Pyykkö, Mol. Phys. 116, 1328, 2018), the last good to 8%. The cores are frozen, so their polarisation is left out. The atoms described are any H, any hydroxyl's O, the nearest metal to any H on metal and, where electrons are trapped, the nearby metal or pair of metals whose spheres gain most s electrons in r²SCAN. Beside an H, those must also match the metals that hold the electrons in our DFT code. If that leaves no O or no metal, the most changed one is added, which is that within 4 Å whose 1s level the defect moves most, up or down. In, Ga and Zn count as bonded to O within 2.65, 2.35 and 2.5 Å, and to H within 2.45, 2.2 and 2.25, and H to O within 1.3. Against PySCF's r²SCAN with all electrons in 11 small molecules, the gradients at In, Ga and Zn were on average 10 to 12% too small with the usual potentials, and 2 to 4% with semicore ones, which free the next s and p shells. With either they were about 4% too small at O, and 3% too large at H. In four cells of amorphous InGaZnO₄, semicore potentials raised In's by 10%, Ga's by 9% and Zn's by 4%. No value here is corrected for that. In five defects' cells with the usual potentials, a cutoff of 600 eV or four k-points moved an element's in r²SCAN by under 1% on average. No larger cell was tried, and no second code has repeated a film. Against seven measured couplings of Zn, Ga and O in crystalline oxides and hydroxides, r²SCAN's median miss was 20%, which misses our bar of 15%, LAK's 20% and HSE06's 18%. r²SCAN's were 20 to 26% too small at three Ga, 43% at the one Zn, and up to 17% too large at three O. With semicore potentials, which we tried afterwards, its median miss was 18%. We found none at In or H, or in a film."], "members": [{"member": "cell 1, site 110, O 138 (InGaZn)", "r²SCAN": 5.36, "LAK": 4.9, "HSE06": 5.56}, {"member": "cell 1, site 125, O 136 (InGa2)", "r²SCAN": 6.16, "LAK": 5.73, "HSE06": 6.33}, {"r²SCAN": 5.14}, {"member": "cell 1, site 167, O 122 (InGaZn)", "r²SCAN": 4.34, "LAK": 3.98, "HSE06": 4.58}, {"member": "cell 2, site 101, O 133 (InGaZn)", "r²SCAN": 5.1, "HSE06": 5.27}, {"member": "cell 2, site 117, O 74 (Ga2Zn2)", "r²SCAN": 3.38, "LAK": 3.21, "HSE06": 3.46}, {"member": "cell 2, site 87, O 102 (In2Zn2)", "r²SCAN": 2.03, "LAK": 1.92, "HSE06": 2.09}, {"member": "cell 2, site 98, O 118 (Ga2Zn)", "r²SCAN": 5.87, "LAK": 5.47, "HSE06": 6.03}, {"member": "cell 3, site 140, O 133 (Ga3)", "r²SCAN": 6.0, "LAK": 5.72, "HSE06": 6.19}, {"member": "cell 3, site 144, O 147 (InGa2)", "note": "Its form lies over another that a wider search found at its site.", "r²SCAN": 3.36, "LAK": 3.05, "HSE06": 3.64}, {"member": "cell 3, site 144, from a later search, O 147 (InGa2)", "note": "Its form leaves a lasting rearrangement of the film.", "r²SCAN": 4.1, "LAK": 3.83, "HSE06": 4.34}, {"member": "cell 3, site 156, O 76 (InGa2)", "r²SCAN": 5.67, "LAK": 5.3, "HSE06": 5.89}, {"member": "cell 3, site 79, O 80 (InZn3)", "r²SCAN": 2.24, "LAK": 2.13, "HSE06": 2.31}, {"member": "cell 4, site 124, O 78 (In2Ga)", "r²SCAN": 2.65, "LAK": 2.45}, {"r²SCAN": 2.42, "LAK": 2.28, "HSE06": 2.52}, {"member": "cell 4, site 93, O 124 (GaZn2)", "r²SCAN": 5.61, "LAK": 5.33, "HSE06": 5.69}, {"member": "cell 4, site 95, O 104 (InZn2)", "r²SCAN": 4.36, "LAK": 4.07, "HSE06": 4.64}, {"r²SCAN": 2.72, "LAK": 2.52, "HSE06": 2.81}, {"member": "cell 5, site 151, O 137 (In2Ga2)", "note": "Its form leaves a lasting rearrangement of the film.", "r²SCAN": 2.55, "LAK": 2.36, "HSE06": 2.67}, {"member": "cell 5, site 92, O 112 (In2Ga)", "r²SCAN": 5.51, "LAK": 5.08, "HSE06": 5.79}, {"note": "Its form relaxes to another structure in HSE06."}, {"member": "cell 6, site 143, O 93 (GaZn2)", "r²SCAN": 5.48, "LAK": 5.05, "HSE06": 5.64}, {"r²SCAN": 1.1, "LAK": 1.13, "HSE06": 1.13}, {"member": "cell 6, site 162, O 89 (GaZn2)", "r²SCAN": 5.48, "HSE06": 5.68}, {"member": "cell 6, site 94, O 88 (InGa2Zn)"}, {"member": "cell 7, site 102, O 107 (InGaZn)", "r²SCAN": 2.78, "LAK": 2.58, "HSE06": 2.95}, {"member": "cell 7, site 142, O 106 (InGaZn)", "r²SCAN": 4.06, "LAK": 3.72, "HSE06": 4.21}, {"member": "cell 7, site 77, O 119 (GaZn3)", "r²SCAN": 2.01, "LAK": 1.87, "HSE06": 2.11}, {"member": "cell 8, site 117, O 141 (InZn3)", "r²SCAN": 1.58, "LAK": 1.61, "HSE06": 1.53}, {"member": "cell 8, site 141, O 95 (In2Zn)", "r²SCAN": 5.27, "LAK": 4.82, "HSE06": 5.49}, {"member": "cell 8, site 75, O 138 (InGaZn)", "r²SCAN": 5.61, "LAK": 5.12, "HSE06": 5.87}, {"member": "cell 8, site 78, O 83 (InGaZn)", "note": "Its form leaves a lasting rearrangement of the film."}]}, {"quantity": "the size of ¹⁷O's C_Q at the most changed O within 4 Å at charge +2, in MHz", "methods_and_checks": ["Plane-wave PAW DFT in VASP 6.6.1, with the potentials In_d, Ga_d_GW, Zn, O and H, at 450 eV, in a periodic amorphous cell of about 72 metal atoms, made self-consistent at the one k-point (¼, ¼, ¼). Each run begins with a rough one in PBEsol, which in a charged cell gives a BRMIX warning, as it starts from neutral atoms. Every run is a single point at a structure that r²SCAN relaxed in our DFT code, in a cell that a learned potential had quenched. A defect's structure is a minimum from a search about one site. It needn't be the lowest there, nor its charge the stable one. The cell has one defect for about 100 O, and a uniform background cancels any charge. Its O are matched to the perfect film's by the least movement, which also names any vacant site, and a distance from the defect is from the nearest of that site and its H. r²SCAN and LAK are meta-GGAs, and HSE06 is a screened hybrid. A quadrupole coupling, as NMR sees it, is C_Q = eQV_zz/h, where V_zz is the largest principal value in size of the electric field gradient at the nucleus, with the atoms at rest and no spin. η is that tensor's asymmetry, from 0 to 1, and near 1 the sign of C_Q means little. Q is 2.85783 for ²H, −25.58 for ¹⁷O, 772 for ¹¹⁵In, 107 for ⁷¹Ga and 122 for ⁶⁷Zn, in mb (Pyykkö, Mol. Phys. 116, 1328, 2018), the last good to 8%. The cores are frozen, so their polarisation is left out. The atoms described are any H, any hydroxyl's O, the nearest metal to any H on metal and, where electrons are trapped, the nearby metal or pair of metals whose spheres gain most s electrons in r²SCAN. Beside an H, those must also match the metals that hold the electrons in our DFT code. If that leaves no O or no metal, the most changed one is added, which is that within 4 Å whose 1s level the defect moves most, up or down. In, Ga and Zn count as bonded to O within 2.65, 2.35 and 2.5 Å, and to H within 2.45, 2.2 and 2.25, and H to O within 1.3. Against PySCF's r²SCAN with all electrons in 11 small molecules, the gradients at In, Ga and Zn were on average 10 to 12% too small with the usual potentials, and 2 to 4% with semicore ones, which free the next s and p shells. With either they were about 4% too small at O, and 3% too large at H. In four cells of amorphous InGaZnO₄, semicore potentials raised In's by 10%, Ga's by 9% and Zn's by 4%. No value here is corrected for that. In five defects' cells with the usual potentials, a cutoff of 600 eV or four k-points moved an element's in r²SCAN by under 1% on average. No larger cell was tried, and no second code has repeated a film. Against seven measured couplings of Zn, Ga and O in crystalline oxides and hydroxides, r²SCAN's median miss was 20%, which misses our bar of 15%, LAK's 20% and HSE06's 18%. r²SCAN's were 20 to 26% too small at three Ga, 43% at the one Zn, and up to 17% too large at three O. With semicore potentials, which we tried afterwards, its median miss was 18%. We found none at In or H, or in a film."], "members": [{"member": "cell 1, site 110, O 142 (InGaZn)", "note": "Its form leaves a lasting rearrangement of the film.", "r²SCAN": 5.87, "LAK": 5.37, "HSE06": 6.05}, {"member": "cell 1, site 125, O 156 (In2GaZn)", "note": "Its form leaves a lasting rearrangement of the film.", "r²SCAN": 1.9, "LAK": 1.81, "HSE06": 1.95}, {"note": "Its form lies over another that a wider search found at its site.", "r²SCAN": 3.25, "LAK": 3.05, "HSE06": 3.4}, {"note": "Its form leaves a lasting rearrangement of the film.", "r²SCAN": 3.35, "LAK": 3.11, "HSE06": 3.53}, {"r²SCAN": 2.92, "LAK": 2.65, "HSE06": 3.14}, {"member": "cell 2, site 101, O 133 (InGaZn)", "note": "Its form leaves a lasting rearrangement of the film. Its form lies over another that a wider search found at its site.", "r²SCAN": 5.65, "LAK": 5.34, "HSE06": 5.79}, {"r²SCAN": 5.27, "LAK": 4.79, "HSE06": 5.58}, {"member": "cell 2, site 117, O 74 (Ga2Zn2)", "note": "Its form leaves a lasting rearrangement of the film.", "r²SCAN": 3.88, "LAK": 3.69, "HSE06": 3.99}, {"member": "cell 2, site 87, O 102 (In2Zn2)", "note": "Its form leaves a lasting rearrangement of the film.", "r²SCAN": 2.26, "LAK": 2.22, "HSE06": 2.3}, {"member": "cell 2, site 98, O 160 (InGaZn2)", "note": "Its form leaves a lasting rearrangement of the film.", "r²SCAN": 2.3, "LAK": 2.11, "HSE06": 2.46}, {"member": "cell 3, site 140, O 133 (Ga3)", "note": "Its form leaves a lasting rearrangement of the film.", "r²SCAN": 6.41, "LAK": 6.04, "HSE06": 6.57}, {"member": "cell 3, site 144, O 119 (Ga2)", "LAK": 4.74, "HSE06": 5.39}, {"member": "cell 3, site 156, O 103 (InGaZn)", "note": "Its form leaves a lasting rearrangement of the film.", "r²SCAN": 7.07, "LAK": 6.61, "HSE06": 7.33}, {"member": "cell 3, site 79, O 90 (In2Zn2)", "note": "Its form leaves a lasting rearrangement of the film.", "r²SCAN": 3.47, "LAK": 3.33, "HSE06": 3.62}, {"member": "cell 4, site 124, O 131 (In2Ga)", "r²SCAN": 5.8, "LAK": 5.36, "HSE06": 6.04}, {"note": "Its form leaves a lasting rearrangement of the film."}, {"member": "cell 4, site 93, O 124 (GaZn2)", "note": "Its form leaves a lasting rearrangement of the film.", "r²SCAN": 6.14, "LAK": 5.71, "HSE06": 6.25}, {"r²SCAN": 4.79, "LAK": 4.51, "HSE06": 4.93}, {"note": "Its form leaves a lasting rearrangement of the film. Its form relaxes to another structure in HSE06."}, {"member": "cell 5, site 151, O 137 (In2Ga2)", "note": "Its form leaves a lasting rearrangement of the film.", "r²SCAN": 2.83, "LAK": 2.62, "HSE06": 2.96}, {"r²SCAN": 2.66, "LAK": 2.58, "HSE06": 2.73}, {"member": "cell 5, site 98, O 145 (In3Ga)", "r²SCAN": 4.4, "LAK": 4.24, "HSE06": 4.55}, {"member": "cell 6, site 143, O 93 (GaZn2)", "note": "Its form leaves a lasting rearrangement of the film.", "r²SCAN": 5.16, "LAK": 4.76, "HSE06": 5.31}, {"r²SCAN": 5.22, "LAK": 4.89}, {"member": "cell 6, site 162, O 150 (In2Ga)", "note": "Its form lies over another that a wider search found at its site.", "r²SCAN": 4.3, "LAK": 4.05, "HSE06": 4.52}, {"member": "cell 6, site 94, O 121 (InGaZn)", "r²SCAN": 6.19, "LAK": 5.73, "HSE06": 6.39}, {"member": "cell 7, site 102, O 83 (In2Zn2)", "note": "Its form leaves a lasting rearrangement of the film. Its form lies over another that a wider search found at its site.", "r²SCAN": 2.37, "LAK": 2.27, "HSE06": 2.51}, {"member": "cell 7, site 102, from a later search, O 83 (In2Zn)", "note": "Its form leaves a lasting rearrangement of the film.", "r²SCAN": 6.32, "LAK": 5.85, "HSE06": 6.59}, {"member": "cell 7, site 142, O 136 (GaZn3)", "note": "Its form leaves a lasting rearrangement of the film.", "r²SCAN": 2.67, "LAK": 2.54, "HSE06": 2.78}, {"r²SCAN": 6.27, "LAK": 5.87, "HSE06": 6.51}, {"member": "cell 7, site 77, O 119 (Zn3)", "note": "Its form leaves a lasting rearrangement of the film. Its form relaxes to another structure in HSE06.", "r²SCAN": 4.51, "LAK": 4.23, "HSE06": 4.61}, {"member": "cell 8, site 117, O 123 (In2GaZn)", "r²SCAN": 3.92, "LAK": 3.78, "HSE06": 4.03}, {"member": "cell 8, site 141, O 105 (Ga3)", "r²SCAN": 6.3, "LAK": 5.86, "HSE06": 6.49}, {"member": "cell 8, site 75, O 108 (GaZn2)", "r²SCAN": 5.49, "LAK": 5.23, "HSE06": 5.56}, {"member": "cell 8, site 78, O 116 (In2Zn)", "note": "Its form leaves a lasting rearrangement of the film.", "r²SCAN": 4.74, "LAK": 4.59}]}, {"quantity": "the size of ⁶⁷Zn's C_Q at a metal with a share of the trapped electrons at charge 0, in MHz", "methods_and_checks": ["Plane-wave PAW DFT in VASP 6.6.1, with the potentials In_d, Ga_d_GW, Zn, O and H, at 450 eV, in a periodic amorphous cell of about 72 metal atoms, made self-consistent at the one k-point (¼, ¼, ¼). Each run begins with a rough one in PBEsol, which in a charged cell gives a BRMIX warning, as it starts from neutral atoms. Every run is a single point at a structure that r²SCAN relaxed in our DFT code, in a cell that a learned potential had quenched. A defect's structure is a minimum from a search about one site. It needn't be the lowest there, nor its charge the stable one. The cell has one defect for about 100 O, and a uniform background cancels any charge. Its O are matched to the perfect film's by the least movement, which also names any vacant site, and a distance from the defect is from the nearest of that site and its H. r²SCAN and LAK are meta-GGAs, and HSE06 is a screened hybrid. A quadrupole coupling, as NMR sees it, is C_Q = eQV_zz/h, where V_zz is the largest principal value in size of the electric field gradient at the nucleus, with the atoms at rest and no spin. η is that tensor's asymmetry, from 0 to 1, and near 1 the sign of C_Q means little. Q is 2.85783 for ²H, −25.58 for ¹⁷O, 772 for ¹¹⁵In, 107 for ⁷¹Ga and 122 for ⁶⁷Zn, in mb (Pyykkö, Mol. Phys. 116, 1328, 2018), the last good to 8%. The cores are frozen, so their polarisation is left out. The atoms described are any H, any hydroxyl's O, the nearest metal to any H on metal and, where electrons are trapped, the nearby metal or pair of metals whose spheres gain most s electrons in r²SCAN. Beside an H, those must also match the metals that hold the electrons in our DFT code. If that leaves no O or no metal, the most changed one is added, which is that within 4 Å whose 1s level the defect moves most, up or down. In, Ga and Zn count as bonded to O within 2.65, 2.35 and 2.5 Å, and to H within 2.45, 2.2 and 2.25, and H to O within 1.3. Against PySCF's r²SCAN with all electrons in 11 small molecules, the gradients at In, Ga and Zn were on average 10 to 12% too small with the usual potentials, and 2 to 4% with semicore ones, which free the next s and p shells. With either they were about 4% too small at O, and 3% too large at H. In four cells of amorphous InGaZnO₄, semicore potentials raised In's by 10%, Ga's by 9% and Zn's by 4%. No value here is corrected for that. In five defects' cells with the usual potentials, a cutoff of 600 eV or four k-points moved an element's in r²SCAN by under 1% on average. No larger cell was tried, and no second code has repeated a film. Against seven measured couplings of Zn, Ga and O in crystalline oxides and hydroxides, r²SCAN's median miss was 20%, which misses our bar of 15%, LAK's 20% and HSE06's 18%. r²SCAN's were 20 to 26% too small at three Ga, 43% at the one Zn, and up to 17% too large at three O. With semicore potentials, which we tried afterwards, its median miss was 18%. We found none at In or H, or in a film."], "members": [{"member": "cell 1, site 110, Zn 63 (3 O)", "r²SCAN": 26.9, "LAK": 27.3, "HSE06": 27.7}, {"r²SCAN": 43.8, "LAK": 44.6, "HSE06": 44.9}, {"member": "cell 1, site 167, Zn 51 (2 O)", "r²SCAN": 33.7, "LAK": 34.4, "HSE06": 34.7}, {"member": "cell 2, site 101, Zn 56 (3 O)", "r²SCAN": 37.2, "LAK": 38.2, "HSE06": 38.4}, {"member": "cell 3, site 140, Zn 70 (3 O)", "r²SCAN": 32.9, "LAK": 33.8, "HSE06": 34.8}, {"member": "cell 3, site 156, Zn 61 (3 O)", "r²SCAN": 29.7, "LAK": 30.6, "HSE06": 31.0}, {"r²SCAN": 26.6, "LAK": 27.1, "HSE06": 27.6}, {"member": "cell 4, site 95, Zn 67 (2 O)", "r²SCAN": 43.5, "LAK": 44.2, "HSE06": 44.5}, {"member": "cell 5, site 151, Zn 70 (3 O)", "note": "Its form leaves a lasting rearrangement of the film.", "r²SCAN": 6.6, "LAK": 6.6, "HSE06": 6.7}, {"member": "cell 5, site 98, Zn 48 (3 O)", "note": "Its form relaxes to another structure in HSE06."}, {"member": "cell 6, site 143, Zn 52 (2 O)", "r²SCAN": 40.7, "LAK": 41.4, "HSE06": 41.8}, {"member": "cell 7, site 102, Zn 49 (2 O)", "r²SCAN": 40.2, "LAK": 40.8, "HSE06": 41.2}, {"member": "cell 8, site 78, Zn 64 (3 O)", "note": "Its form leaves a lasting rearrangement of the film."}]}, {"quantity": "the size of ⁶⁷Zn's C_Q at the most changed metal within 4 Å at charge +2, in MHz", "methods_and_checks": ["Plane-wave PAW DFT in VASP 6.6.1, with the potentials In_d, Ga_d_GW, Zn, O and H, at 450 eV, in a periodic amorphous cell of about 72 metal atoms, made self-consistent at the one k-point (¼, ¼, ¼). Each run begins with a rough one in PBEsol, which in a charged cell gives a BRMIX warning, as it starts from neutral atoms. Every run is a single point at a structure that r²SCAN relaxed in our DFT code, in a cell that a learned potential had quenched. A defect's structure is a minimum from a search about one site. It needn't be the lowest there, nor its charge the stable one. The cell has one defect for about 100 O, and a uniform background cancels any charge. Its O are matched to the perfect film's by the least movement, which also names any vacant site, and a distance from the defect is from the nearest of that site and its H. r²SCAN and LAK are meta-GGAs, and HSE06 is a screened hybrid. A quadrupole coupling, as NMR sees it, is C_Q = eQV_zz/h, where V_zz is the largest principal value in size of the electric field gradient at the nucleus, with the atoms at rest and no spin. η is that tensor's asymmetry, from 0 to 1, and near 1 the sign of C_Q means little. Q is 2.85783 for ²H, −25.58 for ¹⁷O, 772 for ¹¹⁵In, 107 for ⁷¹Ga and 122 for ⁶⁷Zn, in mb (Pyykkö, Mol. Phys. 116, 1328, 2018), the last good to 8%. The cores are frozen, so their polarisation is left out. The atoms described are any H, any hydroxyl's O, the nearest metal to any H on metal and, where electrons are trapped, the nearby metal or pair of metals whose spheres gain most s electrons in r²SCAN. Beside an H, those must also match the metals that hold the electrons in our DFT code. If that leaves no O or no metal, the most changed one is added, which is that within 4 Å whose 1s level the defect moves most, up or down. In, Ga and Zn count as bonded to O within 2.65, 2.35 and 2.5 Å, and to H within 2.45, 2.2 and 2.25, and H to O within 1.3. Against PySCF's r²SCAN with all electrons in 11 small molecules, the gradients at In, Ga and Zn were on average 10 to 12% too small with the usual potentials, and 2 to 4% with semicore ones, which free the next s and p shells. With either they were about 4% too small at O, and 3% too large at H. In four cells of amorphous InGaZnO₄, semicore potentials raised In's by 10%, Ga's by 9% and Zn's by 4%. No value here is corrected for that. In five defects' cells with the usual potentials, a cutoff of 600 eV or four k-points moved an element's in r²SCAN by under 1% on average. No larger cell was tried, and no second code has repeated a film. Against seven measured couplings of Zn, Ga and O in crystalline oxides and hydroxides, r²SCAN's median miss was 20%, which misses our bar of 15%, LAK's 20% and HSE06's 18%. r²SCAN's were 20 to 26% too small at three Ga, 43% at the one Zn, and up to 17% too large at three O. With semicore potentials, which we tried afterwards, its median miss was 18%. We found none at In or H, or in a film."], "members": [{"member": "cell 1, site 110, Zn 63 (3 O)", "note": "Its form leaves a lasting rearrangement of the film.", "r²SCAN": 47.3, "LAK": 47.8, "HSE06": 48.4}, {"member": "cell 1, site 125, Zn 56 (3 O)", "note": "Its form leaves a lasting rearrangement of the film.", "r²SCAN": 47.2}, {"note": "Its form lies over another that a wider search found at its site.", "r²SCAN": 22.0, "LAK": 22.5, "HSE06": 22.4}, {"member": "cell 1, site 167, Zn 51 (4 O)", "r²SCAN": 34.7, "LAK": 34.7, "HSE06": 36.5}, {"member": "cell 2, site 101, from a later search, Zn 71 (3 O)", "r²SCAN": 55.7, "LAK": 56.8, "HSE06": 56.0}, {"member": "cell 2, site 117, Zn 65 (4 O)", "note": "Its form leaves a lasting rearrangement of the film.", "r²SCAN": 31.3, "LAK": 31.5, "HSE06": 33.0}, {"member": "cell 2, site 87, Zn 63 (4 O)", "note": "Its form leaves a lasting rearrangement of the film.", "r²SCAN": 19.6, "LAK": 20.0}, {"member": "cell 2, site 98, Zn 49 (3 O)", "note": "Its form leaves a lasting rearrangement of the film.", "r²SCAN": 48.9, "LAK": 49.5, "HSE06": 50.1}, {"member": "cell 3, site 144, Zn 54 (4 O)", "r²SCAN": 25.5, "LAK": 25.6, "HSE06": 26.9}, {"member": "cell 3, site 156, Zn 61 (4 O)", "note": "Its form leaves a lasting rearrangement of the film.", "r²SCAN": 13.3, "LAK": 13.6, "HSE06": 13.7}, {"member": "cell 3, site 79, Zn 56 (4 O)", "note": "Its form leaves a lasting rearrangement of the film.", "r²SCAN": 30.0, "LAK": 30.2, "HSE06": 30.9}, {"member": "cell 4, site 124, Zn 51 (4 O)", "r²SCAN": 50.3, "LAK": 51.4, "HSE06": 50.3}, {"note": "Its form leaves a lasting rearrangement of the film."}, {"member": "cell 4, site 93, Zn 48 (3 O)", "note": "Its form leaves a lasting rearrangement of the film.", "r²SCAN": 47.5, "LAK": 47.9}, {"note": "Its form leaves a lasting rearrangement of the film. Its form relaxes to another structure in HSE06."}, {"member": "cell 5, site 151, Zn 70 (3 O)", "note": "Its form leaves a lasting rearrangement of the film.", "r²SCAN": 56.9, "LAK": 57.8, "HSE06": 57.5}, {"member": "cell 5, site 98, Zn 48 (3 O)", "r²SCAN": 48.8, "LAK": 49.8, "HSE06": 49.5}, {"member": "cell 6, site 143, Zn 64 (3 O)", "note": "Its form leaves a lasting rearrangement of the film.", "r²SCAN": 57.5, "LAK": 58.5, "HSE06": 58.3}, {"member": "cell 6, site 162, Zn 57 (3 O)", "note": "Its form lies over another that a wider search found at its site.", "r²SCAN": 53.1, "LAK": 54.0, "HSE06": 53.5}, {"member": "cell 6, site 94, Zn 68 (3 O)", "r²SCAN": 55.1, "LAK": 55.4, "HSE06": 55.9}, {"member": "cell 7, site 142, Zn 58 (3 O)", "note": "Its form leaves a lasting rearrangement of the film.", "LAK": 47.9, "HSE06": 51.2}]}, {"quantity": "the size of ⁷¹Ga's C_Q at the most changed metal within 4 Å at charge +2, in MHz", "methods_and_checks": ["Plane-wave PAW DFT in VASP 6.6.1, with the potentials In_d, Ga_d_GW, Zn, O and H, at 450 eV, in a periodic amorphous cell of about 72 metal atoms, made self-consistent at the one k-point (¼, ¼, ¼). Each run begins with a rough one in PBEsol, which in a charged cell gives a BRMIX warning, as it starts from neutral atoms. Every run is a single point at a structure that r²SCAN relaxed in our DFT code, in a cell that a learned potential had quenched. A defect's structure is a minimum from a search about one site. It needn't be the lowest there, nor its charge the stable one. The cell has one defect for about 100 O, and a uniform background cancels any charge. Its O are matched to the perfect film's by the least movement, which also names any vacant site, and a distance from the defect is from the nearest of that site and its H. r²SCAN and LAK are meta-GGAs, and HSE06 is a screened hybrid. A quadrupole coupling, as NMR sees it, is C_Q = eQV_zz/h, where V_zz is the largest principal value in size of the electric field gradient at the nucleus, with the atoms at rest and no spin. η is that tensor's asymmetry, from 0 to 1, and near 1 the sign of C_Q means little. Q is 2.85783 for ²H, −25.58 for ¹⁷O, 772 for ¹¹⁵In, 107 for ⁷¹Ga and 122 for ⁶⁷Zn, in mb (Pyykkö, Mol. Phys. 116, 1328, 2018), the last good to 8%. The cores are frozen, so their polarisation is left out. The atoms described are any H, any hydroxyl's O, the nearest metal to any H on metal and, where electrons are trapped, the nearby metal or pair of metals whose spheres gain most s electrons in r²SCAN. Beside an H, those must also match the metals that hold the electrons in our DFT code. If that leaves no O or no metal, the most changed one is added, which is that within 4 Å whose 1s level the defect moves most, up or down. In, Ga and Zn count as bonded to O within 2.65, 2.35 and 2.5 Å, and to H within 2.45, 2.2 and 2.25, and H to O within 1.3. Against PySCF's r²SCAN with all electrons in 11 small molecules, the gradients at In, Ga and Zn were on average 10 to 12% too small with the usual potentials, and 2 to 4% with semicore ones, which free the next s and p shells. With either they were about 4% too small at O, and 3% too large at H. In four cells of amorphous InGaZnO₄, semicore potentials raised In's by 10%, Ga's by 9% and Zn's by 4%. No value here is corrected for that. In five defects' cells with the usual potentials, a cutoff of 600 eV or four k-points moved an element's in r²SCAN by under 1% on average. No larger cell was tried, and no second code has repeated a film. Against seven measured couplings of Zn, Ga and O in crystalline oxides and hydroxides, r²SCAN's median miss was 20%, which misses our bar of 15%, LAK's 20% and HSE06's 18%. r²SCAN's were 20 to 26% too small at three Ga, 43% at the one Zn, and up to 17% too large at three O. With semicore potentials, which we tried afterwards, its median miss was 18%. We found none at In or H, or in a film."], "members": [{"note": "Its form leaves a lasting rearrangement of the film.", "r²SCAN": 31.0, "LAK": 31.0}, {"member": "cell 3, site 140, Ga 46 (4 O)", "note": "Its form leaves a lasting rearrangement of the film.", "r²SCAN": 16.5, "LAK": 16.5, "HSE06": 17.0}, {"r²SCAN": 61.9, "LAK": 61.9, "HSE06": 64.6}, {"member": "cell 7, site 102, Ga 29 (4 O)", "note": "Its form leaves a lasting rearrangement of the film. Its form lies over another that a wider search found at its site.", "r²SCAN": 6.5, "LAK": 6.6, "HSE06": 6.9}, {"member": "cell 8, site 117, Ga 29 (4 O)", "r²SCAN": 19.3, "LAK": 19.3}, {"member": "cell 8, site 141, Ga 38 (4 O)", "r²SCAN": 28.8, "LAK": 28.8, "HSE06": 29.7}, {"member": "cell 8, site 75, Ga 25 (3 O)", "r²SCAN": 59.9, "LAK": 59.8, "HSE06": 62.4}, {"member": "cell 8, site 78, Ga 36 (4 O)", "note": "Its form leaves a lasting rearrangement of the film.", "r²SCAN": 33.7, "LAK": 33.8, "HSE06": 35.0}]}, {"quantity": "the size of ¹¹⁵In's C_Q at the most changed metal within 4 Å at charge +2, in MHz", "methods_and_checks": ["Plane-wave PAW DFT in VASP 6.6.1, with the potentials In_d, Ga_d_GW, Zn, O and H, at 450 eV, in a periodic amorphous cell of about 72 metal atoms, made self-consistent at the one k-point (¼, ¼, ¼). Each run begins with a rough one in PBEsol, which in a charged cell gives a BRMIX warning, as it starts from neutral atoms. Every run is a single point at a structure that r²SCAN relaxed in our DFT code, in a cell that a learned potential had quenched. A defect's structure is a minimum from a search about one site. It needn't be the lowest there, nor its charge the stable one. The cell has one defect for about 100 O, and a uniform background cancels any charge. Its O are matched to the perfect film's by the least movement, which also names any vacant site, and a distance from the defect is from the nearest of that site and its H. r²SCAN and LAK are meta-GGAs, and HSE06 is a screened hybrid. A quadrupole coupling, as NMR sees it, is C_Q = eQV_zz/h, where V_zz is the largest principal value in size of the electric field gradient at the nucleus, with the atoms at rest and no spin. η is that tensor's asymmetry, from 0 to 1, and near 1 the sign of C_Q means little. Q is 2.85783 for ²H, −25.58 for ¹⁷O, 772 for ¹¹⁵In, 107 for ⁷¹Ga and 122 for ⁶⁷Zn, in mb (Pyykkö, Mol. Phys. 116, 1328, 2018), the last good to 8%. The cores are frozen, so their polarisation is left out. The atoms described are any H, any hydroxyl's O, the nearest metal to any H on metal and, where electrons are trapped, the nearby metal or pair of metals whose spheres gain most s electrons in r²SCAN. Beside an H, those must also match the metals that hold the electrons in our DFT code. If that leaves no O or no metal, the most changed one is added, which is that within 4 Å whose 1s level the defect moves most, up or down. In, Ga and Zn count as bonded to O within 2.65, 2.35 and 2.5 Å, and to H within 2.45, 2.2 and 2.25, and H to O within 1.3. Against PySCF's r²SCAN with all electrons in 11 small molecules, the gradients at In, Ga and Zn were on average 10 to 12% too small with the usual potentials, and 2 to 4% with semicore ones, which free the next s and p shells. With either they were about 4% too small at O, and 3% too large at H. In four cells of amorphous InGaZnO₄, semicore potentials raised In's by 10%, Ga's by 9% and Zn's by 4%. No value here is corrected for that. In five defects' cells with the usual potentials, a cutoff of 600 eV or four k-points moved an element's in r²SCAN by under 1% on average. No larger cell was tried, and no second code has repeated a film. Against seven measured couplings of Zn, Ga and O in crystalline oxides and hydroxides, r²SCAN's median miss was 20%, which misses our bar of 15%, LAK's 20% and HSE06's 18%. r²SCAN's were 20 to 26% too small at three Ga, 43% at the one Zn, and up to 17% too large at three O. With semicore potentials, which we tried afterwards, its median miss was 18%. We found none at In or H, or in a film."], "members": [{"member": "cell 2, site 101, In 13 (4 O)", "note": "Its form leaves a lasting rearrangement of the film. Its form lies over another that a wider search found at its site.", "r²SCAN": 323.0, "LAK": 319.0, "HSE06": 347.0}, {"member": "cell 4, site 95, In 8 (4 O)", "r²SCAN": 665.0, "LAK": 650.0, "HSE06": 703.0}, {"member": "cell 5, site 92, In 3 (5 O)", "r²SCAN": 287.0, "LAK": 280.0}, {"member": "cell 7, site 102, from a later search, In 12 (4 O)", "note": "Its form leaves a lasting rearrangement of the film.", "r²SCAN": 263.0, "LAK": 259.0, "HSE06": 282.0}, {"r²SCAN": 378.0, "LAK": 370.0, "HSE06": 399.0}, {"member": "cell 7, site 77, In 18 (6 O)", "note": "Its form leaves a lasting rearrangement of the film. Its form relaxes to another structure in HSE06.", "r²SCAN": 299.0, "LAK": 294.0, "HSE06": 317.0}]}, {"quantity": "the size of ¹¹⁵In's C_Q at a metal with a share of the trapped electrons at charge 0, in MHz", "methods_and_checks": ["Plane-wave PAW DFT in VASP 6.6.1, with the potentials In_d, Ga_d_GW, Zn, O and H, at 450 eV, in a periodic amorphous cell of about 72 metal atoms, made self-consistent at the one k-point (¼, ¼, ¼). Each run begins with a rough one in PBEsol, which in a charged cell gives a BRMIX warning, as it starts from neutral atoms. Every run is a single point at a structure that r²SCAN relaxed in our DFT code, in a cell that a learned potential had quenched. A defect's structure is a minimum from a search about one site. It needn't be the lowest there, nor its charge the stable one. The cell has one defect for about 100 O, and a uniform background cancels any charge. Its O are matched to the perfect film's by the least movement, which also names any vacant site, and a distance from the defect is from the nearest of that site and its H. r²SCAN and LAK are meta-GGAs, and HSE06 is a screened hybrid. A quadrupole coupling, as NMR sees it, is C_Q = eQV_zz/h, where V_zz is the largest principal value in size of the electric field gradient at the nucleus, with the atoms at rest and no spin. η is that tensor's asymmetry, from 0 to 1, and near 1 the sign of C_Q means little. Q is 2.85783 for ²H, −25.58 for ¹⁷O, 772 for ¹¹⁵In, 107 for ⁷¹Ga and 122 for ⁶⁷Zn, in mb (Pyykkö, Mol. Phys. 116, 1328, 2018), the last good to 8%. The cores are frozen, so their polarisation is left out. The atoms described are any H, any hydroxyl's O, the nearest metal to any H on metal and, where electrons are trapped, the nearby metal or pair of metals whose spheres gain most s electrons in r²SCAN. Beside an H, those must also match the metals that hold the electrons in our DFT code. If that leaves no O or no metal, the most changed one is added, which is that within 4 Å whose 1s level the defect moves most, up or down. In, Ga and Zn count as bonded to O within 2.65, 2.35 and 2.5 Å, and to H within 2.45, 2.2 and 2.25, and H to O within 1.3. Against PySCF's r²SCAN with all electrons in 11 small molecules, the gradients at In, Ga and Zn were on average 10 to 12% too small with the usual potentials, and 2 to 4% with semicore ones, which free the next s and p shells. With either they were about 4% too small at O, and 3% too large at H. In four cells of amorphous InGaZnO₄, semicore potentials raised In's by 10%, Ga's by 9% and Zn's by 4%. No value here is corrected for that. In five defects' cells with the usual potentials, a cutoff of 600 eV or four k-points moved an element's in r²SCAN by under 1% on average. No larger cell was tried, and no second code has repeated a film. Against seven measured couplings of Zn, Ga and O in crystalline oxides and hydroxides, r²SCAN's median miss was 20%, which misses our bar of 15%, LAK's 20% and HSE06's 18%. r²SCAN's were 20 to 26% too small at three Ga, 43% at the one Zn, and up to 17% too large at three O. With semicore potentials, which we tried afterwards, its median miss was 18%. We found none at In or H, or in a film."], "members": [{"member": "cell 2, site 117, In 7 (4 O)", "r²SCAN": 269.0, "LAK": 283.0, "HSE06": 293.0}, {"member": "cell 2, site 87, In 0 (4 O)", "r²SCAN": 184.0, "LAK": 196.0, "HSE06": 197.0}, {"member": "cell 2, site 87, In 1 (4 O)", "LAK": 319.0, "HSE06": 330.0}, {"member": "cell 2, site 98, In 11 (4 O)", "r²SCAN": 282.0, "LAK": 284.0, "HSE06": 297.0}, {"member": "cell 3, site 144, In 19 (2 O)", "note": "Its form lies over another that a wider search found at its site.", "r²SCAN": 515.0, "LAK": 511.0, "HSE06": 551.0}, {"member": "cell 3, site 144, from a later search, In 19 (3 O)", "note": "Its form leaves a lasting rearrangement of the film.", "r²SCAN": 362.0, "LAK": 367.0, "HSE06": 389.0}, {"member": "cell 3, site 144, from a later search, In 20 (4 O)", "note": "Its form leaves a lasting rearrangement of the film.", "r²SCAN": 324.0, "LAK": 328.0, "HSE06": 345.0}, {"member": "cell 3, site 79, In 1 (3 O)", "r²SCAN": 248.0, "LAK": 248.0, "HSE06": 265.0}, {"member": "cell 3, site 79, In 11 (3 O)", "r²SCAN": 400.0, "LAK": 406.0, "HSE06": 425.0}, {"member": "cell 4, site 124, In 1 (3 O)", "r²SCAN": 400.0, "LAK": 397.0, "HSE06": 419.0}, {"member": "cell 4, site 95, In 8 (4 O)", "r²SCAN": 287.0, "LAK": 287.0}, {"member": "cell 5, site 92, In 3 (4 O)", "r²SCAN": 364.0, "LAK": 373.0, "HSE06": 388.0}, {"member": "cell 6, site 143, In 2 (3 O)", "r²SCAN": 364.0, "LAK": 363.0, "HSE06": 387.0}, {"member": "cell 6, site 162, In 1 (3 O)", "r²SCAN": 435.0, "LAK": 431.0, "HSE06": 460.0}, {"member": "cell 6, site 94, In 14 (4 O)"}, {"member": "cell 6, site 94, In 6 (4 O)"}, {"member": "cell 7, site 77, In 6 (3 O)", "r²SCAN": 387.0, "LAK": 387.0, "HSE06": 407.0}, {"member": "cell 8, site 117, In 4 (3 O)", "r²SCAN": 305.0, "LAK": 308.0, "HSE06": 324.0}]}]}